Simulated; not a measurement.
{"material": "Nb₃Sn on InAs(001)", "family": "metallic compounds on III–V and II–VI semiconductors", "design": {"semiconductor": "InAs", "face": "(001)", "contact": "Nb3Sn"}, "name": "Nb₃Sn on InAs(001)", "semiconductor": "InAs", "semiconductor_face": "(001)", "contact": "Nb3Sn", "contact_structure": "relaxed from COD 1523423", "contact_space_group": "Pm-3n", "spin": "none, so any magnetic order is left out", "terminating_element": null, "segregated_element": null, "method": "Periodic cells of alternating semiconductor and contact, each with two interfaces and its own orientation of the contact, which takes the strain. The learned potential PET-MAD chose each cell's endings and arrangement. Our DFT code then relaxed all but the semiconductor's middle in r²SCAN (PAW, 480 eV). A barrier joins r²SCAN's Fermi level to the bulk's HSE06 band edges through the electrostatic potential in that middle, with spin–orbit coupling in the valence edge. It and the interface energy are means of the cell's two interfaces. The interface energy is against the bulk semiconductor and the strained contact, whose strain energy is the learned potential's, at the chemical potentials given, and against the pure element for any added atoms. A relaxation has settled once its forces are under 0.12 eV/Å and the next step promises under 0.03 eV, or once they are under 0.35 eV/Å and two steps have gained under 0.03 eV.", "check_against_measurements": {"summary": "This method failed its comparison with measurements on such contacts. Against 47 published barriers of cleanly laid contacts on III–V crystals, nearly all pure metals and two on an antimony-covered face, it was 0.30 eV off (root mean square), and 0.19 eV too low on average. The difference between two contacts on one crystal was 0.22 eV off, which is worse than the 0.17 eV of predicting none, though the difference between two semiconductors under one metal did beat that. These compounds, the ordered alloys and interface energies are unchecked. So these values are this method's, and aren't known to be a real contact's.", "properties": {}}, "notes": ["with one cell, the barrier is that of the arrangement found, and another search could give a different one", "arsenic's chemical potential is against its layers as r²SCAN relaxed them, which lie much further apart than in grey arsenic", "every interface is clean and at 0 K; the search lets the outer 3 to 4 Å of each crystal mix, which for a reactive metal can take up most or all of the contact, as that may be only 11 Å thick", "the search is short and can miss the lowest arrangement, and the barriers have no image lowering or band bending", "the k-mesh is shifted to leave out the zone's centre, so states at a band's very edge aren't sampled; a negative barrier means that the Fermi level lies in the band, and its size is rough", "VASP supplied the band edges' small steps from the k-mesh to the true extrema, and the spin–orbit shift"], "caution": "Some of these results are doubtful; see the notes after them.", "electron_barrier_eV": -0.33, "hole_barrier_eV": 0.58, "hse06_band_gap_eV": 0.25, "interface_energy_J_per_m2": 0.1, "values_are": "means over the cells", "cells_without_a_result": 0, "barrier_standard_error_eV": 0.14, "barrier_standard_error_is": "from the 0.14 eV by which such a contact's cells usually scatter", "chemical_potentials_against_the_elements_eV": {"In": -0.39, "As": -0.39, "Nb": -0.17, "Sn": -0.51}, "cells": [{"contact_face": "(110)", "contact_strains_percent": [-0.3, -6.0], "area_angstrom2": 111.9, "formula": "As55In48Nb72Sn18", "electron_barrier_eV": -0.33, "hole_barrier_eV": 0.58, "interface_energy_J_per_m2": 0.1, "rough_electron_barriers_at_the_semiconductors_upper_and_lower_faces_from_the_field_in_its_middle_eV": [-0.45, -0.22], "k_mesh": [4, 2, 1], "largest_force_eV_per_angstrom": 0.11, "relaxation_settled": true, "thickest_mixed_layer_angstrom": 0.0, "contact_atoms": 90, "contact_atoms_over_3.6_angstrom_from_the_semiconductors": 54, "structure_from_the_learned_potential": {"lattice_angstrom": [[8.638, 0.0, 0.0], [0.0, 12.957, 0.0], [-3.654, 6.511, 40.378]], "species": ["Sn", "Sn", "Sn", "Sn", "Sn", "Sn", "Nb", "Nb", "Nb", "Nb", "Nb", "Nb", "Nb", "Nb", "Nb", "Nb", "Nb", "Nb", "Nb", "Nb", "Nb", "Nb", "Nb", "Nb", "As", "As", "As", "As", "As", "As", "As", "In", "In", "In", "In", "In", "In", "As", "As", "As", "As", "As", "As", "In", "In", "In", "In", "In", "In", "As", "As", "As", "As", "As", "As", "In", "In", "In", "In", "In", "In", "As", "As", "As", "As", "As", "As", "In", "In", "In", "In", "In", "In", "As", "As", "As", "As", "As", "As", "In", "In", "In", "In", "In", "In", "As", "As", "As", "As", "As", "As", "In", "In", "In", "In", "In", "In", "As", "As", "As", "As", "As", "As", "In", "In", "In", "In", "In", "In", "As", "As", "As", "As", "As", "As", "In", "In", "In", "In", "In", "In", "As", "As", "As", "As", "As", "As", "Nb", "Nb", "Nb", "Nb", "Nb", "Nb", "Nb", "Nb", "Nb", "Nb", "Nb", "Nb", "Nb", "Nb", "Nb", "Nb", "Nb", "Nb", "Sn", "Sn", "Sn", "Sn", "Sn", "Sn", "Nb", "Nb", "Nb", "Nb", "Nb", "Nb", "Nb", "Nb", "Nb", "Nb", "Nb", "Nb", "Nb", "Nb", "Nb", "Nb", "Nb", "Nb", "Sn", "Sn", "Sn", "Sn", "Sn", "Sn", "Nb", "Nb", "Nb", "Nb", "Nb", "Nb", "Nb", "Nb", "Nb", "Nb", "Nb", "Nb", "Nb", "Nb", "Nb", "Nb", "Nb", "Nb"], "cartesian_positions_angstrom": [[2.269, 6.491, -17.233], [6.573, 6.465, -17.221], [3.665, 10.785, -17.146], [8.039, 10.838, -17.134], [5.173, 2.17, -17.097], [0.762, 2.11, -17.076], [0.158, 4.865, -16.28], [0.051, 8.098, -16.282], [2.932, 3.778, -16.25], [5.78, 12.397, -16.201], [5.908, 9.198, -16.225], [3.034, 0.548, -16.191], [4.42, 6.477, -15.303], [2.965, 8.614, -15.263], [5.884, 4.345, -15.236], [1.531, 10.759, -15.124], [0.067, -0.02, -15.013], [7.266, 2.174, -14.932], [7.237, 6.967, -14.251], [1.621, 6.057, -14.255], [7.326, 10.26, -14.248], [1.528, 2.686, -14.217], [4.357, 11.076, -14.064], [4.415, 1.792, -14.072], [2.418, 12.895, -13.748], [8.13, 4.517, -13.766], [6.367, 12.783, -13.714], [5.178, 8.546, -13.751], [3.659, 4.399, -13.756], [0.715, 8.562, -13.748], [8.594, 1.467, -12.613], [6.004, 2.21, -11.568], [2.805, 10.712, -11.532], [6.698, 6.589, -11.47], [2.014, 6.343, -11.449], [2.69, 2.061, -11.396], [5.867, 10.904, -11.343], [6.458, 4.362, -10.012], [2.195, 8.589, -10.002], [2.19, 12.826, -9.97], [6.394, 0.099, -9.908], [2.205, 4.221, -9.865], [6.464, 8.724, -9.9], [8.625, 12.952, -8.479], [8.613, 4.267, -8.417], [0.034, 8.694, -8.41], [4.361, 4.33, -8.365], [4.279, 12.941, -8.337], [4.304, 8.613, -8.366], [4.32, 2.162, -6.857], [4.323, 6.472, -6.849], [4.314, 10.773, -6.85], [-0.005, 2.123, -6.888], [0.002, 6.478, -6.924], [0.008, 10.832, -6.881], [6.478, 10.797, -5.344], [6.478, 2.16, -5.344], [6.478, 6.478, -5.344], [2.16, 10.797, -5.344], [2.16, 2.16, -5.344], [2.16, 6.478, -5.344], [6.478, 0.0, -3.818], [6.478, 4.319, -3.818], [6.478, 8.638, -3.818], [2.16, 0.0, -3.818], [2.16, 4.319, -3.818], [2.16, 8.638, -3.818], [0.0, 8.638, -2.29], [0.0, 0.0, -2.29], [0.0, 4.319, -2.29], [4.319, 8.638, -2.29], [4.319, 0.0, -2.29], [4.319, 4.319, -2.29], [0.0, 10.797, -0.764], [0.0, 2.16, -0.764], [0.0, 6.478, -0.764], [4.319, 10.797, -0.764], [4.319, 2.16, -0.764], [4.319, 6.478, -0.764], [2.16, 6.478, 0.764], [2.16, 10.797, 0.764], [2.16, 2.16, 0.764], [6.478, 6.478, 0.764], [6.478, 10.797, 0.764], [6.478, 2.16, 0.764], [2.16, 8.638, 2.29], [2.16, 0.0, 2.29], [2.16, 4.319, 2.29], [6.478, 8.638, 2.29], [6.478, 0.0, 2.29], [6.478, 4.319, 2.29], [4.319, 4.319, 3.818], [4.319, 8.638, 3.818], [4.319, 0.0, 3.818], [0.0, 4.319, 3.818], [0.0, 8.638, 3.818], [0.0, 0.0, 3.818], [4.319, 6.478, 5.344], [4.319, 10.797, 5.344], [4.319, 2.16, 5.344], [0.0, 6.478, 5.344], [0.0, 10.797, 5.344], [0.0, 2.16, 5.344], [6.465, 2.112, 6.827], [6.49, 6.528, 6.829], [6.477, 10.798, 6.874], [2.17, 2.151, 6.856], [2.148, 6.495, 6.857], [2.159, 10.808, 6.898], [6.469, 4.319, 8.229], [2.162, 4.322, 8.384], [6.445, 12.95, 8.456], [2.33, 12.97, 8.495], [6.508, 8.647, 8.464], [1.979, 8.641, 8.49], [8.58, 4.22, 9.834], [0.081, 0.261, 9.809], [4.222, 8.451, 9.817], [4.364, 4.439, 9.852], [4.46, 0.205, 10.255], [8.502, 8.502, 10.264], [0.055, 10.982, 11.882], [4.336, 10.696, 11.886], [7.12, 6.347, 11.979], [2.934, 6.483, 12.026], [5.904, 2.35, 11.98], [1.453, 2.216, 12.03], [2.11, 9.102, 12.396], [2.279, 12.563, 12.396], [5.141, 8.15, 12.518], [4.965, 4.812, 12.584], [7.88, 0.567, 12.524], [8.057, 3.887, 12.582], [7.967, 8.655, 13.293], [5.062, 0.056, 13.304], [6.514, 10.832, 13.488], [2.192, 4.353, 13.59], [3.65, 2.224, 13.571], [0.737, 6.481, 13.568], [3.564, 10.265, 14.377], [0.821, 11.393, 14.378], [3.683, 7.084, 14.491], [6.483, 5.976, 14.539], [0.707, 1.626, 14.499], [6.543, 2.734, 14.539], [1.436, 8.675, 15.398], [5.833, 8.704, 15.411], [2.951, 12.982, 15.397], [7.195, 12.956, 15.414], [4.351, 4.362, 15.51], [0.039, 4.349, 15.509], [7.965, 10.338, 16.421], [2.185, 6.027, 16.449], [5.066, 1.672, 16.443], [7.959, 7.035, 16.455], [2.206, 2.682, 16.446], [5.06, 11.319, 16.421], [5.085, 6.545, 17.361], [7.945, 2.164, 17.35], [2.193, 10.827, 17.306], [6.515, 4.359, 17.451], [0.762, 12.978, 17.384], [3.625, 8.672, 17.391], [6.508, 9.172, 18.303], [0.755, 4.86, 18.342], [3.627, 0.528, 18.306], [0.771, 8.17, 18.319], [3.64, 3.859, 18.344], [6.521, 12.476, 18.303], [2.924, 6.519, 19.338], [5.794, 2.19, 19.321], [0.034, 10.82, 19.313], [7.241, 6.524, 19.347], [1.478, 2.191, 19.319], [4.35, 10.818, 19.307], [5.087, 8.176, 20.362], [7.965, 3.856, 20.331], [2.2, 12.483, 20.305], [5.074, 4.862, 20.355], [7.952, 0.526, 20.301], [2.184, 9.17, 20.347], [2.197, 4.357, 21.258], [5.078, 12.982, 21.202], [7.956, 8.67, 21.274], [3.643, 2.209, 21.298], [6.508, 10.799, 21.297], [0.76, 6.519, 21.331], [3.628, 7.016, 22.236], [6.517, 2.719, 22.197], [0.774, 11.323, 22.194], [6.52, 6.015, 22.24], [0.762, 1.693, 22.192], [3.641, 10.298, 22.205]]}, "structure_relaxed_in_r2scan": {"lattice_angstrom": [[8.638, 0.0, 0.0], [0.0, 12.957, 0.0], [-3.656, 6.501, 40.394]], "species": ["Sn", "Sn", "Sn", "Sn", "Sn", "Sn", "Nb", "Nb", "Nb", "Nb", "Nb", "Nb", "Nb", "Nb", "Nb", "Nb", "Nb", "Nb", "Nb", "Nb", "Nb", "Nb", "Nb", "Nb", "As", "As", "As", "As", "As", "As", "As", "In", "In", "In", "In", "In", "In", "As", "As", "As", "As", "As", "As", "In", "In", "In", "In", "In", "In", "As", "As", "As", "As", "As", "As", "In", "In", "In", "In", "In", "In", "As", "As", "As", "As", "As", "As", "In", "In", "In", "In", "In", "In", "As", "As", "As", "As", "As", "As", "In", "In", "In", "In", "In", "In", "As", "As", "As", "As", "As", "As", "In", "In", "In", "In", "In", "In", "As", "As", "As", "As", "As", "As", "In", "In", "In", "In", "In", "In", "As", "As", "As", "As", "As", "As", "In", "In", "In", "In", "In", "In", "As", "As", "As", "As", "As", "As", "Nb", "Nb", "Nb", "Nb", "Nb", "Nb", "Nb", "Nb", "Nb", "Nb", "Nb", "Nb", "Nb", "Nb", "Nb", "Nb", "Nb", "Nb", "Sn", "Sn", "Sn", "Sn", "Sn", "Sn", "Nb", "Nb", "Nb", "Nb", "Nb", "Nb", "Nb", "Nb", "Nb", "Nb", "Nb", "Nb", "Nb", "Nb", "Nb", "Nb", "Nb", "Nb", "Sn", "Sn", "Sn", "Sn", "Sn", "Sn", "Nb", "Nb", "Nb", "Nb", "Nb", "Nb", "Nb", "Nb", "Nb", "Nb", "Nb", "Nb", "Nb", "Nb", "Nb", "Nb", "Nb", "Nb"], "cartesian_positions_angstrom": [[2.258, 6.519, -17.219], [6.581, 6.459, -17.224], [3.666, 10.772, -17.148], [8.016, 10.868, -17.151], [5.154, 2.205, -17.118], [0.755, 2.096, -17.113], [0.179, 4.834, -16.271], [0.027, 8.131, -16.272], [2.892, 3.803, -16.272], [5.74, 12.44, -16.205], [5.924, 9.183, -16.241], [3.038, 0.55, -16.185], [4.426, 6.494, -15.283], [2.961, 8.625, -15.225], [5.889, 4.353, -15.244], [1.504, 10.756, -15.165], [0.059, -0.016, -15.023], [7.254, 2.188, -14.967], [7.206, 6.934, -14.227], [1.641, 6.095, -14.235], [7.335, 10.252, -14.254], [1.536, 2.725, -14.258], [4.324, 11.075, -14.028], [4.433, 1.79, -14.021], [2.415, 12.903, -13.784], [8.152, 4.511, -13.778], [6.356, 12.765, -13.762], [5.201, 8.582, -13.774], [3.646, 4.374, -13.82], [0.69, 8.554, -13.747], [8.59, 1.48, -12.656], [6.017, 2.172, -11.561], [2.794, 10.707, -11.511], [6.729, 6.554, -11.456], [2.03, 6.364, -11.445], [2.756, 2.038, -11.424], [5.858, 10.884, -11.374], [6.47, 4.323, -9.993], [2.179, 8.597, -9.968], [2.184, 12.832, -9.949], [6.417, 0.065, -9.905], [2.218, 4.202, -9.894], [6.456, 8.714, -9.905], [8.63, 12.943, -8.47], [8.638, 4.254, -8.43], [0.009, 8.686, -8.408], [4.362, 4.324, -8.38], [4.29, 12.937, -8.345], [4.306, 8.62, -8.37], [4.32, 2.16, -6.85], [4.322, 6.47, -6.852], [4.315, 10.776, -6.838], [-0.002, 2.12, -6.878], [0.002, 6.467, -6.917], [0.004, 10.823, -6.868], [6.478, 10.797, -5.344], [6.478, 2.16, -5.344], [6.478, 6.478, -5.344], [2.16, 10.797, -5.344], [2.16, 2.16, -5.344], [2.16, 6.478, -5.344], [6.478, 0.0, -3.818], [6.478, 4.319, -3.818], [6.478, 8.638, -3.818], [2.16, 0.0, -3.818], [2.16, 4.319, -3.818], [2.16, 8.638, -3.818], [0.0, 8.638, -2.29], [0.0, 0.0, -2.29], [0.0, 4.319, -2.29], [4.319, 8.638, -2.29], [4.319, 0.0, -2.29], [4.319, 4.319, -2.29], [0.0, 10.797, -0.764], [0.0, 2.16, -0.764], [0.0, 6.478, -0.764], [4.319, 10.797, -0.764], [4.319, 2.16, -0.764], [4.319, 6.478, -0.764], [2.16, 6.478, 0.764], [2.16, 10.797, 0.764], [2.16, 2.16, 0.764], [6.478, 6.478, 0.764], [6.478, 10.797, 0.764], [6.478, 2.16, 0.764], [2.16, 8.638, 2.29], [2.16, 0.0, 2.29], [2.16, 4.319, 2.29], [6.478, 8.638, 2.29], [6.478, 0.0, 2.29], [6.478, 4.319, 2.29], [4.319, 4.319, 3.818], [4.319, 8.638, 3.818], [4.319, 0.0, 3.818], [0.0, 4.319, 3.818], [0.0, 8.638, 3.818], [0.0, 0.0, 3.818], [4.319, 6.478, 5.344], [4.319, 10.797, 5.344], [4.319, 2.16, 5.344], [0.0, 6.478, 5.344], [0.0, 10.797, 5.344], [0.0, 2.16, 5.344], [6.463, 2.111, 6.837], [6.493, 6.526, 6.842], [6.477, 10.792, 6.866], [2.172, 2.131, 6.868], [2.148, 6.509, 6.869], [2.16, 10.804, 6.912], [6.473, 4.316, 8.236], [2.161, 4.32, 8.353], [6.387, 12.934, 8.433], [2.298, 12.962, 8.498], [6.569, 8.659, 8.448], [2.019, 8.642, 8.497], [8.602, 4.196, 9.832], [0.018, 0.234, 9.801], [4.292, 8.462, 9.814], [4.348, 4.458, 9.845], [4.442, 0.166, 10.3], [8.531, 8.522, 10.316], [0.086, 10.991, 11.932], [4.304, 10.677, 11.939], [7.088, 6.365, 12.02], [2.951, 6.522, 12.065], [5.933, 2.331, 12.023], [1.434, 2.179, 12.064], [2.082, 9.098, 12.41], [2.305, 12.563, 12.412], [5.124, 8.153, 12.514], [4.953, 4.772, 12.569], [7.904, 0.555, 12.51], [8.07, 3.928, 12.572], [7.95, 8.662, 13.384], [5.078, 0.043, 13.389], [6.514, 10.83, 13.525], [2.192, 4.35, 13.536], [3.646, 2.197, 13.563], [0.741, 6.505, 13.562], [3.555, 10.294, 14.427], [0.831, 11.362, 14.426], [3.701, 7.059, 14.522], [6.447, 5.976, 14.545], [0.688, 1.648, 14.523], [6.578, 2.731, 14.547], [1.448, 8.656, 15.424], [5.818, 8.706, 15.444], [2.936, 13.0, 15.421], [7.211, 12.954, 15.444], [4.338, 4.338, 15.501], [0.05, 4.368, 15.502], [7.965, 10.33, 16.443], [2.192, 6.021, 16.473], [5.07, 1.684, 16.463], [7.958, 7.018, 16.474], [2.197, 2.68, 16.468], [5.063, 11.332, 16.436], [5.076, 6.533, 17.342], [7.947, 2.177, 17.33], [2.199, 10.825, 17.288], [6.515, 4.36, 17.468], [0.757, 12.985, 17.411], [3.633, 8.671, 17.417], [6.511, 9.159, 18.317], [0.752, 4.846, 18.346], [3.632, 0.509, 18.309], [0.759, 8.187, 18.322], [3.637, 3.878, 18.349], [6.514, 12.492, 18.314], [2.909, 6.521, 19.351], [5.795, 2.193, 19.333], [0.031, 10.824, 19.322], [7.233, 6.519, 19.357], [1.486, 2.195, 19.333], [4.35, 10.815, 19.319], [5.074, 8.18, 20.37], [7.963, 3.864, 20.355], [2.199, 12.493, 20.318], [5.062, 4.847, 20.363], [7.964, 0.52, 20.323], [2.184, 9.16, 20.362], [2.191, 4.362, 21.27], [5.081, 12.979, 21.206], [7.947, 8.673, 21.262], [3.654, 2.205, 21.345], [6.503, 10.808, 21.344], [0.745, 6.525, 21.39], [3.599, 7.029, 22.228], [6.506, 2.715, 22.206], [0.76, 11.343, 22.189], [6.533, 5.992, 22.23], [0.765, 1.692, 22.195], [3.636, 10.301, 22.199]]}}], "notes_on_the_results": {"notes": ["in cell 1 the two interfaces together are rich in the semiconductor's anions, as the search could choose among a face's endings and add atoms; a real contact with fewer to draw on could have another barrier", "the chemical potentials given are in the middle of the range that the two crystals allow; the search could add or remove atoms at those, as if from a reservoir, and the interface energy includes what that gained; had the two crystals been their only source, with pure elements left over, the same cells would give about 0.5 J/m², or less if those elements reacted in turn", "at electron barriers under 0.11 eV the Fermi level is inside r²SCAN's own conduction band, whose electrons may hold the barrier up"]}, "run_times": ["structure search with the learned potential PET-MAD (193 atoms): 1,150 s on 16 vCPUs (AMD EPYC).", "r²SCAN relaxation in our DFT code (193 atoms): 412 s on 60 vCPUs (AMD EPYC).", "r²SCAN single point in our DFT code (193 atoms): 959 s on 60 vCPUs (AMD EPYC)."]}